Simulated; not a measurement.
{"formula": "Fe2Ni8Ge", "space_group": "C2/m", "property": "electric field gradients and quadrupole couplings", "method": {"name": "r²SCAN", "program": "our DFT code", "known_error": "In our tests on 74 crystals, none a known magnet or with a U, 83 quadrupole couplings lay typically 10% from the measured ones, but small ones can be far off, and in four salts with nearly degenerate d orbitals Fe's Mössbauer splittings were mostly 1.6 to 3 times too large."}, "notes": ["The gradients are for atoms at rest. Vzz is the tensor's principal value of largest size. A coupling is the size of eQVzz/h, for the isotope's tabulated quadrupole moment Q (Stone, IAEA, INDC(NDS)-0833, 2021). A site's number counts its element's sites in the structure's order.", "The gradient at Ni1, Ni2, Ni3 and Ni4 is less sure than the known error says. In our repeats of gradients over 0.3 × 10²¹ V/m² that passed our other checks, our DFT code's and VASP's sizes differed by over a quarter at 17 of 48 sites of Ni and 12 of 44 of Ir, against 4% of all others.", "The gradients are those of the magnetic state, whose order, uneven filling of the orbitals or slight distortion can give a site a gradient or an asymmetry that the structure's symmetry forbids. Where it makes a site's atoms differ, the largest is given. An NQR line leaves out the hyperfine field of that order, which would split it.", "The remaining notes are on the crystal's structure and ground state.", "r²SCAN puts the magnetic metals Cr, Fe and Co too low in energy beside many of their compounds, so one that has been made can seem unstable, most of all where that element is among its competing phases.", "r²SCAN can give a metal moments that are too large, or that the real one lacks, and can choose the wrong order."], "caution": "Some of these results are doubtful; see the notes after them.", "values": {"sites": {"Fe": {"Vzz_1e21_V_per_m2": -0.91, "asymmetry": 0.91}, "Ni1": {"Vzz_1e21_V_per_m2": -1.28, "asymmetry": 0.68, "isotope": "61Ni", "quadrupole_coupling_size_MHz": 5.0, "highest_NQR_line_MHz": 2.68}, "Ni2": {"Vzz_1e21_V_per_m2": -1.25, "asymmetry": 0.82, "isotope": "61Ni", "quadrupole_coupling_size_MHz": 4.89, "highest_NQR_line_MHz": 2.7}, "Ni3": {"Vzz_1e21_V_per_m2": -1.75, "asymmetry": 0.83, "isotope": "61Ni", "quadrupole_coupling_size_MHz": 6.86, "highest_NQR_line_MHz": 3.8}, "Ni4": {"Vzz_1e21_V_per_m2": -2.06, "asymmetry": 0.36, "isotope": "61Ni", "quadrupole_coupling_size_MHz": 8.06, "highest_NQR_line_MHz": 4.12}, "Ge": {"Vzz_1e21_V_per_m2": -1.37, "asymmetry": 0.19, "Vzz_axis": "at 18° to its shortest bond (to Ni)", "isotope": "73Ge", "quadrupole_coupling_size_MHz": 6.48, "highest_NQR_line_MHz": 1.08}}}, "structure": {"cell": {"a": 12.671, "b": 3.552, "c": 5.571, "beta": 105.36}, "sites": [["Fe", "4i", 0.275, 0, 0.354], ["Ni", "4i", 0.0922, 0, 0.4554], ["Ni", "4i", 0.1809, 0, 0.9102], ["Ni", "4i", 0.3599, 0, 0.8129], ["Ni", "4i", 0.4549, 0, 0.276], ["Ge", "2a", 0, 0, 0]], "relaxed_in": "r²SCAN", "starting_structure": "a calculated one from the Alexandria database"}, "ground_state": {"method": "r²SCAN", "program": "our DFT code", "energy_above_hull_meV_per_atom": 60, "magnetic_order": "ferromagnetic"}, "notes_on_the_results": {"notes": ["By Löwdin's projections, Ge's p orbital along the axis of Vzz holds 1.13 electrons, and the two across it 1.11 each on average. These counts move charge from anions to cations, so they compare only between sites with like neighbours, and to about 0.03 electron. In our tests an imbalance of under 0.2 electron followed the gradient poorly.", "At Fe, Ni1, Ni2, Ni3 and Ni4, a coarser mesh of k-points may change the gradient by up to a quarter, or by 0.04 × 10²¹ V/m² where it is small.", "Where the asymmetry is near 1, Vzz's sign and axis say little."]}, "run_times": {"this_property": ["Our DFT code, r²SCAN single point with electric field gradients, 2 runs (11 atoms, spin-polarised): 1.9 min (800 k-points) and 3.8 min (1,764 k-points) on 16 vCPUs.", "Our DFT code, r²SCAN single point (11 atoms, 800 k-points, spin-polarised): 84 s on 16 vCPUs (AMD EPYC).", "Together these used 1.9 vCPU-hours."]}}